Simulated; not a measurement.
{"material": "HfO2 with Mg on 6.25% of the cation sites and compensating vacancies on 3.12% of the O sites, as a (111) film at -2% biaxial strain", "series": ["HfO2 with n Mg on cation sites and n anion vacancies, in a cell of 32 formula units, as a (111) film at -2% strain: the number n changes", "Fluorite oxides with 2 Mg on cation sites and 2 anion vacancies, in a cell of 32 formula units, as a (111) film at -2% strain: the host changes", "HfO2 with 2 X on cation sites and 2 anion vacancies, in a cell of 32 formula units, as a (111) film at -2% strain: the element X changes", "HfO2 with 2 Mg on cation sites and 2 anion vacancies, in a cell of 32 formula units, as a (111) film: the strain changes"], "method": "Plane-wave PAW DFT in our DFT code, with static nuclei, in a neutral periodic cell of 32 formula units, Hf30Mg2O62. Structures were searched with the learned potential PET-MAD, which also proposed the steps, and relaxed on r²SCAN+rVV10's forces at the k-point (¼, ¼, ¼). Values in r²SCAN, PBEsol and LDA are each relaxed again in that functional, on its own lattice, and HSE06's are single points on the r²SCAN+rVV10 structures. Energies, gaps and charges are taken on four k-points that include Γ, after a search for lower electronic states, which also tries spin in the main method, and in the others if the gap is narrow. A gap is between the last filled and the first empty level there, a defect's included. The smooth cutoff is centred at 570 eV, or 510 eV in HSE06. The film is a bulk cell with no surfaces, whose plane is held at this strain from the same composition's stress-free polar phase (positive is tensile). It can stretch and shear out of that plane. The polar phase's long axis is a, its polar and spacer layers alternate along b, and its polar axis is c. Space groups are those of the pure oxides. The starting state was tested for a plateau by relaxing its atoms further, towards 0.001 eV/Å, and then its cell if they moved, and any fall of over 0.5 meV per formula unit was kept. The reversed states and any minimum on a route weren't tested so. The cations are in one fixed quasi-random arrangement. Coordinations are Hoppe's effective ones, with their weighted bond lengths. The dopants' and vacancies' sites aren't searched again in the reversed state, so it can differ in energy. Uniform reversal is a climbing elastic band on which the rows of anions along c are held in step, as is the ions' net shift along a and b. The atoms are otherwise free. A barrier is its top over the starting state. That top wasn't tested for a second unstable direction, so a lower way may lie beside it. The polarisation is half the charge that a reversal moves along c, by Berry phases. Those phases, and the images' and the reversed state's energies, are at (¼, ¼, ¼). The steepest slope is the field along c at which the band's own path would run downhill throughout. Nothing is relaxed in a field, so it only estimates the intrinsic coercive field. Real films switch by nuclei and moving walls, at lower fields. The free path holds no atoms, and its barrier depends on the cell's size. It was searched with PET-MAD, on which its way between the saddles rests. The other methods have only the saddle that is highest in the main one.", "known_errors": ["The checks against measurements give mean differences, for r²SCAN+rVV10 unless another method is named. Our marks were set beforehand. A value's is in brackets, and changes between compositions or stresses have to be within 50% of their size, with 80% going the right way.", "The polarisation by the tetragonal route, against spontaneous ones inferred from Y-doped HfO2 films: 12% off on 3 values (mark 20%). This met our marks.", "That polarisation, against √3 times the remanent one of (111) HfO2 films with Ce, Y or Zr: 2.1 times as large on 5 values (mark 20%); the changes are 46% off; 2 of 2 go the right way. This missed our marks. A remanent value counts only the part of a film that is polar and switches.", "The steepest slope of a uniform reversal's energy against its polarisation, on the route where it's least, against the coercive fields along c of (111) HfO2 films with Ce, Y or Zr: 7.7 times as large on 5 values (mark 50%). This missed our marks. Films switch by nuclei and moving walls.", "Barriers have no measured values. Other dopants weren't checked, nor the effects of vacancies or strain.", "VASP's r²SCAN+rVV10 differs by 4% on 22 barriers (of 74 meV per formula unit on average).", "In undoped crystals, on 24 barriers (of 106 meV per formula unit on average), the differences from the RPA are 5% for r²SCAN+rVV10, 7% for r²SCAN, 5% for PBEsol, 9% for LDA and 12% for HSE06.", "The free path is searched twice, the second time harder, and the lower sound one is kept. ", "Our DFT code warns that the Berry phases' mesh is coarse, but 2×2×4 k-points changed 15 polarisations by 0.3% at most.", "Another quasi-random arrangement of the dopants changed 48 uniform barriers by 11% on average, and 37 meV per formula unit at most."], "doubts": ["Some of these results are doubtful; see the notes after them."], "starting_state": {"r²SCAN+rVV10": {"a_b_c_A": [5.172, 4.994, 5.019], "angles_deg": [88.5, 88.5, 88.4], "volume_per_cation_site_A3": 32.38, "by_element": {"Mg": {"coordination": 5.4, "bond_A": 2.071, "bader_charge_e": 1.77}, "Hf": {"coordination": 6.6, "bond_A": 2.112, "bader_charge_e": 2.72}, "O": {"coordination": 3.4, "bond_A": 2.109, "bader_charge_e": -1.37}}, "mean_anion_shifts_from_fluorite_A": {"tetragonal_along_a": 0.314, "polar_along_c": 0.256, "antipolar_along_c": 0.26}, "mean_stress_in_the_plane_GPa": -7.7}, "gap_eV": {"r²SCAN+rVV10": 4.32, "HSE06": 5.48}}, "uniform_reversal": {"by the tetragonal structure": {"motion": "The threefold oxygens go back through their fluorite sites, and the same layers end polar.", "barrier_meV_per_formula_unit": {"r²SCAN+rVV10": 40.1, "r²SCAN": 40.3, "PBEsol": 37.3, "LDA": 34.3, "HSE06": 32.5}, "polarisation_uC_per_cm2": {"r²SCAN+rVV10": 48.2, "r²SCAN": 47.0, "PBEsol": 48.5, "LDA": 47.6}, "steepest_slope_as_a_field_there_and_back_MV_per_cm": {"r²SCAN+rVV10": [12.5, 7.9], "r²SCAN": [12.1, 11.6], "PBEsol": [11.6, 9.4], "LDA": [11.7, 7.2]}, "reversed_state's_energy_meV_per_formula_unit": {"r²SCAN+rVV10": 12.2, "r²SCAN": 12.2, "PBEsol": 11.9, "LDA": 11.6}, "r²SCAN+rVV10": {"tetragonal_minimum": "a distorted one, in which only 22% of the Hf and Zr that could have eight bonds keep them", "polarisation_normal_to_the_film_uC_per_cm2": 28.8, "anions'_mean_travel_against_the_cations_A": 0.512, "effective_charge_of_an_anion_over_that_travel_e": -1.96, "images": {"charge_switched_uC_per_cm2": [0.0, 7.1, 15.7, 26.2, 40.2, 50.6, 55.6, 59.6, 67.2, 75.4, 83.8, 90.7, 96.5], "energy_meV_per_formula_unit": [0.0, 11.0, 31.3, 40.2, 29.8, 15.1, 8.3, 14.8, 24.9, 27.1, 24.9, 17.2, 12.2], "largest_force_left_eV_per_A": 0.05}}, "top": {"r²SCAN+rVV10": {"a_b_c_A": [5.172, 5.03, 5.026], "angles_deg": [88.0, 88.4, 88.0], "volume_per_cation_site_A3": 32.64, "by_element": {"Mg": {"coordination": 5.3, "bond_A": 2.095, "bader_charge_e": 1.77}, "Hf": {"coordination": 6.4, "bond_A": 2.116, "bader_charge_e": 2.73}, "O": {"coordination": 3.3, "bond_A": 2.116, "bader_charge_e": -1.38}}, "mean_anion_shifts_from_fluorite_A": {"tetragonal_along_a": 0.262, "polar_along_c": 0.11, "antipolar_along_c": 0.088}, "mean_stress_in_the_plane_GPa": -4.5}, "gap_eV": {"r²SCAN+rVV10": 4.58, "HSE06": 5.7}}}, "with the layers changing roles": {"motion": "The spacer layers turn polar as the polar ones turn into spacers. Halfway is the Pbcn structure, or the tetragonal one where the antipolar shift vanishes.", "barrier_meV_per_formula_unit": {"r²SCAN+rVV10": 59.5, "r²SCAN": 55.0, "PBEsol": 55.3, "HSE06": 52.2}, "polarisation_uC_per_cm2": {"r²SCAN+rVV10": 47.9, "r²SCAN": 45.7, "PBEsol": 47.8}, "steepest_slope_as_a_field_there_and_back_MV_per_cm": {"r²SCAN+rVV10": [10.8, 4.2], "r²SCAN": [10.4, 3.4], "PBEsol": [10.0, 3.2]}, "reversed_state's_energy_meV_per_formula_unit": {"r²SCAN+rVV10": 49.3, "r²SCAN": 48.0, "PBEsol": 48.7}, "antipolar_shift_near_halfway_A": {"r²SCAN+rVV10": 0.01, "r²SCAN": 0.02, "PBEsol": 0.02}, "r²SCAN+rVV10": {"polarisation_normal_to_the_film_uC_per_cm2": 28.6, "anions'_mean_travel_against_the_cations_A": 0.511, "effective_charge_of_an_anion_over_that_travel_e": -1.96, "images": {"charge_switched_uC_per_cm2": [0.0, 8.6, 17.0, 24.9, 31.2, 38.8, 43.6, 52.6, 60.7, 68.4, 76.9, 87.1, 95.8], "energy_meV_per_formula_unit": [0.0, 11.0, 28.6, 37.7, 40.2, 39.8, 38.3, 35.2, 45.6, 55.5, 59.7, 55.1, 49.3], "largest_force_left_eV_per_A": 0.07}}, "top": {"r²SCAN+rVV10": {"a_b_c_A": [5.182, 5.019, 5.044], "angles_deg": [88.0, 88.1, 88.0], "volume_per_cation_site_A3": 32.73, "by_element": {"Mg": {"coordination": 5.4, "bond_A": 2.108, "bader_charge_e": 1.77}, "Hf": {"coordination": 6.3, "bond_A": 2.106, "bader_charge_e": 2.72}, "O": {"coordination": 3.3, "bond_A": 2.109, "bader_charge_e": -1.37}}, "mean_anion_shifts_from_fluorite_A": {"tetragonal_along_a": 0.294, "polar_along_c": -0.151, "antipolar_along_c": 0.137}, "mean_stress_in_the_plane_GPa": -5.7}, "gap_eV": {"r²SCAN+rVV10": 4.5, "HSE06": 5.63}}}, "across the cation planes": {"motion": "The threefold oxygens go on through a plane of cations, by the Pbcm structure. That moves charge the opposite way to the other two routes.", "barrier_meV_per_formula_unit": {"r²SCAN+rVV10": 154.1, "r²SCAN": 163.8, "PBEsol": 151.9, "LDA": 149.1, "HSE06": 174.4}, "polarisation_uC_per_cm2": {"r²SCAN+rVV10": 68.5, "r²SCAN": 69.2, "PBEsol": 68.3, "LDA": 68.6}, "steepest_slope_as_a_field_there_and_back_MV_per_cm": {"r²SCAN+rVV10": [23.4, 16.8], "r²SCAN": [24.7, 17.6], "PBEsol": [24.5, 17.5], "LDA": [26.2, 18.1]}, "reversed_state's_energy_meV_per_formula_unit": {"r²SCAN+rVV10": 10.3, "r²SCAN": 10.9, "PBEsol": 10.2, "LDA": 10.1}, "r²SCAN+rVV10": {"polarisation_normal_to_the_film_uC_per_cm2": 40.9, "anions'_mean_travel_against_the_cations_A": 0.714, "effective_charge_of_an_anion_over_that_travel_e": -2.0, "images": {"charge_switched_uC_per_cm2": [0.0, 6.4, 15.2, 27.0, 43.1, 64.1, 84.7, 103.5, 118.9, 129.5, 137.0], "energy_meV_per_formula_unit": [0.0, 8.8, 47.7, 96.5, 136.5, 154.1, 139.7, 96.1, 44.4, 19.5, 10.3], "largest_force_left_eV_per_A": 0.06}}, "top": {"r²SCAN+rVV10": {"a_b_c_A": [5.19, 4.953, 4.984], "angles_deg": [89.4, 88.7, 88.6], "volume_per_cation_site_A3": 32.01, "by_element": {"Mg": {"coordination": 5.5, "bond_A": 2.064, "bader_charge_e": 1.76}, "Hf": {"coordination": 6.2, "bond_A": 2.104, "bader_charge_e": 2.71}, "O": {"coordination": 3.2, "bond_A": 2.094, "bader_charge_e": -1.37}}, "mean_anion_shifts_from_fluorite_A": {"tetragonal_along_a": 0.334, "polar_along_c": 0.58, "antipolar_along_c": 0.58}, "mean_stress_in_the_plane_GPa": -5.2}, "gap_eV": {"r²SCAN+rVV10": 4.0, "HSE06": 5.08}}}}, "easiest_uniform_route": {"r²SCAN+rVV10": "by the tetragonal structure", "r²SCAN": "by the tetragonal structure", "PBEsol": "by the tetragonal structure", "HSE06": "by the tetragonal structure"}, "lowest_free_path_found": {"search": "PET-MAD relaxed 14 paths, towards 3 reversed states. The one that was kept, by its r²SCAN+rVV10 top, began as the route by the tetragonal structure, taken as a moving front. It has 5 high summits in PET-MAD, of which r²SCAN+rVV10 refined 2.", "barrier_meV_per_formula_unit": {"r²SCAN+rVV10": 20.4, "r²SCAN": 18.9, "PBEsol": 17.3}, "r²SCAN+rVV10": {"barrier_eV_per_cell": 0.65, "barrier_over_the_lowest_uniform_one": 0.51, "rows_of_oxygen_at_the_top": {"under a fifth of the way": 0, "on their way": 4, "over four fifths of the way": 4}}, "top": {"r²SCAN+rVV10": {"a_b_c_A": [5.161, 5.035, 5.062], "angles_deg": [87.6, 88.2, 88.1], "volume_per_cation_site_A3": 32.82, "by_element": {"Mg": {"coordination": 5.4, "bond_A": 2.1, "bader_charge_e": 1.77}, "Hf": {"coordination": 6.5, "bond_A": 2.117, "bader_charge_e": 2.73}, "O": {"coordination": 3.4, "bond_A": 2.117, "bader_charge_e": -1.38}}, "mean_anion_shifts_from_fluorite_A": {"tetragonal_along_a": 0.267, "polar_along_c": -0.124, "antipolar_along_c": -0.128}, "mean_stress_in_the_plane_GPa": -3.9}, "gap_eV": {"r²SCAN+rVV10": 4.8, "HSE06": 5.96}}}, "changes": {"from": "HfO2 with Mg on 6.25% of the cation sites and compensating vacancies on 3.12% of the O sites, as a (111) film at 0% biaxial strain", "the barrier to uniform reversal by the tetragonal structure, in meV per formula unit": {"r²SCAN+rVV10": -7.2, "r²SCAN": -6.7, "PBEsol": -7.1, "LDA": -8.4, "HSE06": -12.8, "methods_agree_on_the_sign": "yes"}, "the barrier to uniform reversal with the layers changing roles, in meV per formula unit": "Not compared, as the two cases' bands pass by different structures halfway.", "the barrier to uniform reversal across the cation planes, in meV per formula unit": {"r²SCAN+rVV10": -18.2, "r²SCAN": -17.1, "PBEsol": -17.5, "LDA": -20.6, "HSE06": -18.2, "methods_agree_on_the_sign": "yes"}, "the barrier on the lowest free path found, in meV per formula unit": {"r²SCAN+rVV10": -18.3, "r²SCAN": -20.6, "PBEsol": -18.9, "methods_agree_on_the_sign": "yes among these, but there is no value in LDA"}, "the polarisation that reverses by the tetragonal structure, in μC/cm²": {"r²SCAN+rVV10": 1.8, "r²SCAN": 1.8, "PBEsol": 1.6, "LDA": -1.2, "methods_agree_on_the_sign": "no"}, "the polarisation that reverses across the cation planes, in μC/cm²": {"r²SCAN+rVV10": -0.8, "r²SCAN": -0.7, "PBEsol": -0.6, "LDA": -0.5, "methods_agree_on_the_sign": "yes"}}, "r²SCAN+rVV10_structure_at_the_top_by_the_tetragonal_structure": {"cell_A": [[10.341, 0.212, 0.133], [0.141, 10.058, 0.133], [0.141, 0.212, 10.05]], "fractional_positions": {"Mg": "0.0175 0.0352 0.0104; 0.2405 0.5097 0.2561", "Hf": "0.0104 0.0046 0.5051; 0.9972 0.2441 0.2542; 0.9912 0.2380 0.7586; 0.0081 0.5054 0.0079; 0.0099 0.4898 0.5053; 0.9823 0.7334 0.2719; 0.9999 0.7312 0.7445; 0.2611 0.0114 0.2703; 0.2472 0.0071 0.7747; 0.2568 0.2546 0.0185; 0.2513 0.2556 0.5135; 0.2501 0.5038 0.7611; 0.2557 0.7456 0.0034; 0.2487 0.7484 0.5042; 0.5123 0.0029 0.0073; 0.5078 0.0068 0.5047; 0.4886 0.2528 0.2569; 0.4891 0.2461 0.7517; 0.5052 0.4981 0.0071; 0.5033 0.5038 0.5022; 0.4760 0.7373 0.2532; 0.4869 0.7434 0.7493; 0.7511 0.0052 0.2593; 0.7400 0.0153 0.7594; 0.7616 0.2472 0.0155; 0.7592 0.2490 0.5078; 0.7436 0.5011 0.2619; 0.7445 0.5060 0.7614; 0.7463 0.7443 0.0292; 0.7577 0.7562 0.5224", "O": "0.1469 0.1166 0.1431; 0.1124 0.1374 0.3939; 0.1403 0.1185 0.6409; 0.1163 0.1563 0.8904; 0.0934 0.3788 0.1427; 0.1595 0.3907 0.3993; 0.0955 0.3728 0.6500; 0.1671 0.4028 0.9106; 0.1266 0.6631 0.1374; 0.0982 0.6368 0.3997; 0.1428 0.6215 0.6356; 0.1105 0.6384 0.8849; 0.1448 0.8818 0.3708; 0.0924 0.8692 0.6335; 0.1355 0.8948 0.9161; 0.4016 0.1175 0.1369; 0.3600 0.1238 0.3891; 0.3924 0.1148 0.6378; 0.3588 0.1182 0.8893; 0.3446 0.3661 0.1578; 0.4156 0.3546 0.4177; 0.3392 0.3603 0.6581; 0.4129 0.3608 0.9050; 0.3886 0.6235 0.1201; 0.3492 0.6205 0.3779; 0.3908 0.6208 0.6259; 0.3578 0.6198 0.8750; 0.3241 0.8649 0.1502; 0.4024 0.8706 0.4009; 0.3316 0.8596 0.6581; 0.4118 0.8655 0.9028; 0.6480 0.1233 0.1297; 0.6105 0.1340 0.3800; 0.6383 0.1393 0.6303; 0.6066 0.1362 0.8820; 0.5988 0.3807 0.1498; 0.6579 0.3880 0.4046; 0.5889 0.3974 0.6595; 0.6656 0.3910 0.9063; 0.6337 0.6226 0.1360; 0.6005 0.6362 0.3810; 0.6414 0.6364 0.6352; 0.6054 0.6384 0.8862; 0.5939 0.8771 0.1586; 0.6622 0.8934 0.4132; 0.5905 0.8948 0.6630; 0.6832 0.8992 0.9190; 0.8969 0.1177 0.1449; 0.8586 0.1140 0.3916; 0.8916 0.1096 0.6400; 0.8602 0.1130 0.8903; 0.8429 0.3604 0.1537; 0.9080 0.3623 0.3992; 0.8379 0.3585 0.6528; 0.9133 0.3757 0.8966; 0.8858 0.6093 0.1462; 0.8489 0.6197 0.3918; 0.8958 0.6079 0.6402; 0.8607 0.6461 0.8922; 0.8602 0.8623 0.1473; 0.9059 0.8618 0.4162; 0.8397 0.8530 0.6853"}}, "notes_on_the_results": {"doubts": ["In LDA, the reversed state of the route with the layers changing roles relaxed to a structure nearer to the tetragonal phase. It ended 0.26 Å rms from the pure tetragonal phase, with 0 atoms over 0.7 Å from its sites, and 14% of the way to the antipolar phase.", "In LDA no saddle was found near the free path's top, so it has no value there.", "The structure found as the free path's top lies no higher than an end of its path in HSE06 (10.4 meV per formula unit), so it's no top there, and isn't given as a barrier."]}, "run_times": ["tighter r²SCAN+rVV10 relaxations of the phases in our DFT code, 6 runs (94 atoms): 53 to 95 s each on 8 vCPUs (AMD EPYC, AMD EPYC 9755).", "one route's r²SCAN+rVV10 relaxations and elastic bands in our DFT code, with starts and steps from PET-MAD, 4 runs (94 atoms): 923 to 1,545 s each on 8 vCPUs (AMD EPYC 9755).", "a search for paths with PET-MAD, and its r²SCAN+rVV10 saddles in our DFT code, 2 runs (94 atoms): 1,519 to 2,215 s each on 16 vCPUs (AMD EPYC 9755).", "r²SCAN+rVV10 single points in our DFT code, with a search for lower electronic states and Bader charges (94 atoms): 2,340 s on 8 vCPUs (AMD EPYC 9755).", "the phases, bands and saddle relaxed again in r²SCAN, in our DFT code, with steps from PET-MAD (94 atoms): 2,032 s on 8 vCPUs (AMD EPYC 9755).", "tighter r²SCAN relaxations of the phases in our DFT code (94 atoms): 300 s on 8 vCPUs (AMD EPYC 9755).", "r²SCAN single points in our DFT code, with a search for lower electronic states (94 atoms): 982 s on 8 vCPUs (AMD EPYC 9755).", "the phases, bands and saddle relaxed again in PBEsol, in our DFT code, with steps from PET-MAD (94 atoms): 1,792 s on 8 vCPUs (AMD EPYC 9755).", "tighter PBEsol relaxations of the phases in our DFT code (94 atoms): 248 s on 8 vCPUs (AMD EPYC 9755).", "PBEsol single points in our DFT code, with a search for lower electronic states (94 atoms): 269 s on 8 vCPUs (AMD EPYC 9755).", "the phases, bands and saddle relaxed again in LDA, in our DFT code, with steps from PET-MAD (94 atoms): 1,736 s on 8 vCPUs (AMD EPYC 9755).", "tighter LDA relaxations of the phases in our DFT code (94 atoms): 219 s on 8 vCPUs (AMD EPYC 9755).", "LDA single points in our DFT code, with a search for lower electronic states (94 atoms): 163 s on 8 vCPUs (AMD EPYC 9755).", "HSE06 single points in our DFT code, with a search for lower electronic states, 3 runs (94 atoms): 14 to 76 s each on one H100.", "r²SCAN+rVV10 single points in our DFT code, with a search for lower electronic states and Berry phases (94 atoms): 2,844 s on 8 vCPUs (AMD EPYC 9755).", "r²SCAN single points in our DFT code, with a search for lower electronic states and Berry phases (94 atoms): 3,056 s on 8 vCPUs (AMD EPYC 9755).", "PBEsol single points in our DFT code, with a search for lower electronic states and Berry phases (94 atoms): 801 s on 8 vCPUs (AMD EPYC 9755).", "LDA single points in our DFT code, with a search for lower electronic states and Berry phases (94 atoms): 436 s on 8 vCPUs (AMD EPYC 9755)."]}